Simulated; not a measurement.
{"formula": "Y2AgZn4Ga3", "space_group": "P-4m2", "property": "relaxed structure and formation energy", "method": {"name": "r²SCAN", "program": "dft", "known_error": "On alloys and other crystals with few anions or none in our tests, it missed measured formation enthalpies by 0.05 eV per atom and volumes by 1.5% on average. Its competing phases and elements may have used any of our builds. Put on one zero, their energies agreed within 0.13 meV per atom in nine of ten, but about one magnetic run in fifty ended in another state."}, "notes": ["A learned potential took the relaxation's first steps, and DFT finished it. No distortion of lower symmetry was looked for, except any that an order of spins or orbitals brings, so the crystal may be unstable against one.", "The hull is built from a list of measured and predicted phases of these elements, in the same method. Most of those were relaxed by a learned potential and then loosely by DFT, which in a few left the potential's cell as it was.", "In our tests the cohesive energies of 22 transition metals missed by 0.4 eV per atom on average, and a compound carries its elements' errors in proportion.", "The states at the Fermi level are averaged over about 0.1 eV.", "A label such as Zn1 counts that element's sites, in the structure's order.", "The formation energy is relative to hcp Y (ferromagnetic in r²SCAN, unlike the real metal; the moments lower that metal by about 40 meV per Y atom), fcc Ag, hcp Zn and α-Ga.", "Our list of phases has no other structure of this formula, so none was compared."], "values": {"formation_energy_eV_per_atom": -0.449, "energy_above_hull_meV_per_atom": 33, "cohesive_energy_eV_per_atom": 3.0, "band_gap_eV": 0.0, "states_at_fermi_level_per_eV_per_atom": 0.3, "unenhanced_sommerfeld_coefficient_mJ_per_K2_per_mol_of_atoms": 0.71, "density_g_per_cm3": 6.88, "volume_Å3_per_atom": 18.26, "magnetic_order": "none", "dimensions_of_bonding": 3, "is_polar": false, "nearest_neighbours_Å": {"Zn–Ga": 2.38, "Ag–Zn": 2.55, "Y–Ga": 3.15}, "neighbours": {"Y": "6 Ga (4 at 3.15 and 2 at 3.42 Å), 8 Zn (4 at 3.18 and 4 at 3.32 Å) and 2 Ag at 3.42 Å", "Ag": "4 Zn at 2.55 Å, 4 Ga at 2.93 Å and 4 Y at 3.42 Å [distorted cuboctahedron]", "Zn1 and Zn2": "4 Ga at 2.53 Å, 4 Zn at 2.93 Å and 4 Y at 3.32 Å [distorted cuboctahedron]", "Zn3": "3 Ga (1 at 2.38 and 2 at 2.55 Å), 2 Ag at 2.55 Å and 4 Y at 3.18 Å", "Ga1": "4 Zn at 2.55 Å, 4 Ag at 2.93 Å and 4 Y at 3.42 Å [distorted cuboctahedron]", "Ga2": "5 Zn (1 at 2.38 and 4 at 2.53 Å) and 4 Y at 3.15 Å"}, "lowest_mixture_of_other_formulas": [{"formula": "Y3Zn4Ga4", "space_group": "Immm", "share_of_atoms": 0.421, "formation_energy_eV_per_atom": -0.614, "structure_is_by_analogy": true}, {"formula": "YZn2Ga2", "space_group": "I4/mmm", "share_of_atoms": 0.368, "formation_energy_eV_per_atom": -0.524, "structure_is_by_analogy": true}, {"formula": "Y2Zn17", "space_group": "R-3m", "share_of_atoms": 0.112, "formation_energy_eV_per_atom": -0.283, "structure_is_from": "the Materials Project"}, {"formula": "Ag", "share_of_atoms": 0.1}], "energy_above_that_mixture_meV_per_atom": 33}, "structure": {"cell": {"a": 4.145, "c": 10.632}, "sites": [["Y", "2g", 0, 0.5, 0.2557], ["Ag", "1a", 0, 0, 0], ["Zn", "1c", 0.5, 0.5, 0.5], ["Zn", "1d", 0, 0, 0.5], ["Zn", "2g", 0, 0.5, 0.8599], ["Ga", "1b", 0.5, 0.5, 0], ["Ga", "2g", 0, 0.5, 0.6359]], "relaxed_in": "r²SCAN", "before_relaxation": {"source": "a calculated one from the Alexandria database", "space_group": "P-4m2", "cell": {"a": 4.195, "c": 10.706}, "sites": [["Y", "2g", 0, 0.5, 0.256], ["Ag", "1a", 0, 0, 0], ["Zn", "1c", 0.5, 0.5, 0.5], ["Zn", "1d", 0, 0, 0.5], ["Zn", "2g", 0, 0.5, 0.8605], ["Ga", "1b", 0.5, 0.5, 0], ["Ga", "2g", 0, 0.5, 0.6361]]}}, "notes_on_the_results": {"notes": ["No lower state came from starting with parallel or opposed spins."]}, "run_times": {"relaxation_and_ground_state": ["The learned potential PET-MAD, first guess at the structure, which DFT may not use (10 atoms): 13 s on 4 vCPUs (AMD EPYC).", "r²SCAN single point, 8 runs (10 atoms): from 10 s (196 k-points, light settings) to 34 s (196 k-points, spin-polarised, light settings) on 4 vCPUs (AMD EPYC), summing to 2.7 min.", "r²SCAN single point, 4 runs (20 atoms, spin-polarised, light settings): from 17 s (98 k-points) to 26 s (108 k-points) on 16 vCPUs (AMD EPYC), summing to 86 s.", "r²SCAN relaxation (10 atoms, 200 k-points, 5 steps): 28 s on 4 vCPUs (AMD EPYC).", "r²SCAN relaxation (10 atoms, 486 k-points, 4 steps): 13 s on 16 vCPUs (AMD EPYC).", "r²SCAN single point with band energies (10 atoms, 256 k-points, bands at 126 k-points): 15 s on 16 vCPUs (AMD EPYC).", "Together these used 44 vCPU-minutes."]}}